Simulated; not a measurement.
{"material": "amorphous Dy₂Mg₂O₅ on GaN", "family": "amorphous insulators on GaN and silicon carbide", "design": {"channel": "GaN", "host": "Dy", "guest": "Mg", "share": 0.5, "nitrogen": 0}, "what": "one cell of amorphous Dy₂Mg₂O₅", "formula": "Dy24Mg24O60", "method": "Quenched from the melt with the learned potential PET-MAD, which also gave the vibrations, and relaxed with its cell in r²SCAN (our DFT code). The gap with vibrations is from one snapshot, so its difference from the gap at rest is noisy. A gap is at Γ. It passes over one filled level for every 20 anions, and up to as many empty ones that are spread over fewer than ten atoms. The optical permittivity is from r²SCAN in VASP.", "check_against_measurements": {"summary": "Barriers for holes were compared with 18 photoemission values from three groups, mostly of simple oxides on GaN. A change of insulator within one group's values was 0.63 eV off, against 1.03 eV for predicting no change, but among the metal oxides alone it was hardly better than predicting no change. Barriers for electrons failed the same check (1.6 eV off, no better than no change), and oxynitrides, the interface's own dipole and the other properties are unchecked.", "properties": {"barrier for holes": {"bar": "missed, with an error in a change of 0.63 eV, where 0.5 was allowed and predicting no change gives 1.03", "least_change_taken_as_resolved": "0.65 eV"}}, "failed": {"barrier for electrons": "an error in a change of 1.63 eV, against a bar of 0.50 and 1.60 for predicting no change"}}, "known_limit": "Against 12 measured cases on GaN and SiC, ten of this method's conduction edges were within about 0.8 eV, as often high as low. MgO's was about 3 eV too low, and that of an oxide of Al and Ti 1.5 eV too high. So a change in the barrier for electrons between insulators was no better than predicting none. Where our DFT code holds a lanthanide's 4f shell in the core, it uses pslibrary's PAW files with an added f projector. That projector was set by agreement with VASP, so a repeat in VASP isn't wholly independent.", "caveats": ["The learned potential treated Dy as Y. DFT has Dy with its 4f shell in the core, so the edges leave out any 4f levels.", "By our own rule, a cell is partly crystallised if its cations' strongest Bragg peak is over half a perfect crystal's. Glassy ones have 0.15 to 0.4 of it, and some lie between.", "The hybrid's gaps of these glasses can miss those of real films by about 2 eV either way. Silica's is 9.9 eV against a measured 8.9 (Afanas'ev and Stesmans, 2000), and MgO's barriers on GaN are 2.3 eV for holes and 0.1 for electrons, against a measured 1.2 and 2.8 (Supardan and colleagues, 2019)."], "quench_ps": 14.1, "partly_crystallised": false, "density_g_cm3": 6.39, "optical_permittivity_zz": 3.553, "gap_ev": {"r2scan": 3.769, "hse06": 4.718, "dielectric_dependent_pbe0": 5.734, "dielectric_dependent_pbe0_with_vibrations": 5.333}, "cations": {"Dy": {"anions_around": 6.25, "median_bond_angstrom": 2.289}, "Mg": {"anions_around": 4.708, "median_bond_angstrom": 2.029}}, "largest_force_left_ev_angstrom": 0.023, "structure_from_learned_potential": {"lattice_angstrom": [[11.251, 0.0, 0.0], [0.0, 11.251, 0.0], [0.0, 0.0, 11.251]], "sites_fractional": [["O", 0.7165, 0.0057, 0.6361], ["Dy", 0.368, 0.3705, 0.8297], ["O", 0.0111, 0.909, 0.4291], ["O", 0.9669, 0.5767, 0.7925], ["Dy", 0.0846, 0.0144, 0.2658], ["Dy", 0.5972, 0.7293, 0.4088], ["O", 0.4842, 0.4341, 0.982], ["Mg", 0.0785, 0.206, 0.0743], ["Dy", 0.637, 0.8204, 0.9936], ["O", 0.9318, 0.3057, 0.0943], ["O", 0.1823, 0.42, 0.8099], ["Mg", 0.8083, 0.8056, 0.2483], ["Dy", 0.4761, 0.074, 0.8856], ["Mg", 0.0696, 0.1774, 0.4937], ["O", 0.9027, 0.1385, 0.5204], ["O", 0.4703, 0.0462, 0.6964], ["Dy", 0.3451, 0.1967, 0.3332], ["Dy", 0.8243, 0.161, 0.0052], ["O", 0.1791, 0.7152, 0.7402], ["O", 0.9785, 0.5894, 0.5287], ["O", 0.4824, 0.8454, 0.2992], ["O", 0.9329, 0.822, 0.6771], ["O", 0.8518, 0.306, 0.8532], ["O", 0.831, 0.7814, 0.9237], ["O", 0.7473, 0.9121, 0.1228], ["Dy", 0.0749, 0.0282, 0.8716], ["Mg", 0.2989, 0.7369, 0.6082], ["Mg", 0.3248, 0.3616, 0.5534], ["O", 0.0818, 0.8293, 0.9513], ["O", 0.6943, 0.1181, 0.4087], ["O", 0.5387, 0.6879, 0.0897], ["O", 0.2909, 0.6967, 0.0569], ["O", 0.4866, 0.319, 0.4765], ["Dy", 0.5624, 0.2729, 0.1061], ["Mg", 0.9472, 0.4209, 0.4948], ["Mg", 0.1385, 0.2564, 0.7314], ["Mg", 0.8347, 0.6063, 0.9148], ["O", 0.2038, 0.0815, 0.4136], ["O", 0.9956, 0.0467, 0.0729], ["O", 0.061, 0.3386, 0.5943], ["Mg", 0.5233, 0.4064, 0.3286], ["O", 0.2539, 0.908, 0.5989], ["Dy", 0.0938, 0.3827, 0.257], ["Mg", 0.4013, 0.803, 0.1512], ["O", 0.2558, 0.9168, 0.2137], ["O", 0.2753, 0.0006, 0.8592], ["O", 0.6335, 0.1973, 0.9366], ["O", 0.0859, 0.2142, 0.8994], ["Mg", 0.3051, 0.307, 0.0886], ["Dy", 0.5696, 0.1474, 0.5551], ["O", 0.7191, 0.1673, 0.1723], ["Mg", 0.7704, 0.5198, 0.369], ["Dy", 0.1018, 0.6795, 0.1041], ["Dy", 0.018, 0.407, 0.9255], ["O", 0.6284, 0.8341, 0.7969], ["O", 0.9198, 0.4469, 0.3093], ["Dy", 0.3249, 0.915, 0.4117], ["Mg", 0.5663, 0.9109, 0.6568], ["O", 0.5104, 0.4568, 0.7283], ["Dy", 0.5578, 0.6563, 0.7255], ["O", 0.014, 0.204, 0.3151], ["O", 0.7345, 0.4978, 0.0152], ["Mg", 0.7998, 0.8953, 0.7703], ["Mg", 0.639, 0.5625, 0.1479], ["O", 0.4848, 0.7735, 0.5781], ["O", 0.7814, 0.3771, 0.4768], ["O", 0.4555, 0.0591, 0.4264], ["Mg", 0.0156, 0.7454, 0.8112], ["Dy", 0.0431, 0.7195, 0.3934], ["O", 0.7372, 0.651, 0.2647], ["O", 0.2395, 0.3651, 0.3952], ["Dy", 0.3022, 0.56, 0.3819], ["O", 0.4545, 0.9231, 0.0171], ["O", 0.137, 0.5841, 0.2725], ["O", 0.9658, 0.5615, 0.0404], ["Dy", 0.1208, 0.5376, 0.6702], ["Dy", 0.6263, 0.4302, 0.5742], ["Mg", 0.3321, 0.0399, 0.1077], ["Dy", 0.28, 0.8053, 0.8876], ["Dy", 0.8373, 0.1717, 0.6977], ["Dy", 0.6119, 0.0116, 0.271], ["O", 0.7062, 0.6104, 0.5313], ["O", 0.31, 0.2441, 0.6813], ["O", 0.3817, 0.2184, 0.9623], ["Mg", 0.8128, 0.9923, 0.4838], ["Dy", 0.6712, 0.3914, 0.8568], ["O", 0.9807, 0.8016, 0.2051], ["O", 0.2209, 0.1665, 0.1676], ["Mg", 0.8495, 0.6371, 0.6471], ["O", 0.2962, 0.5367, 0.5764], ["O", 0.7276, 0.5655, 0.7686], ["O", 0.6723, 0.409, 0.2414], ["O", 0.2315, 0.7321, 0.4401], ["Dy", 0.8188, 0.2436, 0.329], ["Mg", 0.2899, 0.0571, 0.6804], ["O", 0.4955, 0.565, 0.3743], ["O", 0.8709, 0.0385, 0.8481], ["O", 0.7291, 0.8765, 0.3839], ["Mg", 0.8553, 0.4586, 0.1379], ["O", 0.4109, 0.3532, 0.2157], ["O", 0.6693, 0.2726, 0.6788], ["Mg", 0.9186, 0.8832, 0.0442], ["Mg", 0.4249, 0.5969, 0.9983], ["Mg", 0.0728, 0.9267, 0.5942], ["O", 0.1577, 0.387, 0.0746], ["O", 0.4679, 0.1199, 0.1864], ["O", 0.0977, 0.0862, 0.6791], ["O", 0.417, 0.6765, 0.8448]]}, "structure_after_r2scan": {"lattice_angstrom": [[11.019, -0.146, 0.07], [-0.146, 11.199, -0.004], [0.07, -0.004, 11.464]], "sites_fractional": [["O", 0.7221, 0.0046, 0.6344], ["Dy", 0.3574, 0.3543, 0.8334], ["O", 0.0013, 0.9089, 0.4279], ["O", 0.9683, 0.5727, 0.793], ["Dy", 0.0793, 0.0185, 0.2588], ["Dy", 0.596, 0.7327, 0.4131], ["O", 0.4583, 0.4216, 0.9905], ["Mg", 0.0951, 0.2088, 0.0574], ["Dy", 0.6298, 0.8149, 0.9885], ["O", 0.943, 0.3066, 0.0921], ["O", 0.181, 0.4199, 0.7992], ["Mg", 0.8068, 0.8124, 0.2456], ["Dy", 0.477, 0.07, 0.8839], ["Mg", 0.0688, 0.1775, 0.4876], ["O", 0.8988, 0.1497, 0.5228], ["O", 0.4733, 0.0447, 0.6951], ["Dy", 0.3438, 0.2008, 0.3301], ["Dy", 0.8308, 0.1607, 0.0059], ["O", 0.1918, 0.7122, 0.743], ["O", 0.9763, 0.5878, 0.5275], ["O", 0.4779, 0.8468, 0.3027], ["O", 0.9375, 0.8161, 0.6824], ["O", 0.8517, 0.3066, 0.8575], ["O", 0.8269, 0.7754, 0.9248], ["O", 0.7427, 0.9101, 0.1182], ["Dy", 0.0756, 0.0237, 0.8656], ["Mg", 0.2981, 0.743, 0.6007], ["Mg", 0.3162, 0.3635, 0.552], ["O", 0.0827, 0.8266, 0.9495], ["O", 0.6916, 0.118, 0.4093], ["O", 0.5383, 0.6876, 0.099], ["O", 0.2883, 0.6975, 0.0605], ["O", 0.4894, 0.3278, 0.4848], ["Dy", 0.5757, 0.2757, 0.117], ["Mg", 0.9571, 0.4162, 0.4894], ["Mg", 0.134, 0.2533, 0.7225], ["Mg", 0.8297, 0.6005, 0.9183], ["O", 0.1981, 0.0834, 0.4076], ["O", 0.0024, 0.0483, 0.0645], ["O", 0.0754, 0.3414, 0.5863], ["Mg", 0.5293, 0.4104, 0.3388], ["O", 0.2479, 0.9102, 0.5888], ["Dy", 0.0965, 0.376, 0.2436], ["Mg", 0.3981, 0.808, 0.1541], ["O", 0.2543, 0.9273, 0.2099], ["O", 0.2758, 0.9929, 0.8462], ["O", 0.6318, 0.1974, 0.9448], ["O", 0.0862, 0.2132, 0.8884], ["Mg", 0.3253, 0.3244, 0.0853], ["Dy", 0.5673, 0.1492, 0.5542], ["O", 0.7276, 0.1667, 0.1751], ["Mg", 0.78, 0.5233, 0.3793], ["Dy", 0.0966, 0.6821, 0.1049], ["Dy", 0.021, 0.4095, 0.9227], ["O", 0.63, 0.8316, 0.793], ["O", 0.9249, 0.4428, 0.31], ["Dy", 0.3162, 0.9207, 0.4048], ["Mg", 0.5689, 0.9098, 0.658], ["O", 0.5034, 0.4502, 0.7415], ["Dy", 0.554, 0.6526, 0.7271], ["O", 0.0096, 0.203, 0.3158], ["O", 0.7195, 0.4883, 0.0248], ["Mg", 0.8019, 0.8891, 0.7719], ["Mg", 0.6329, 0.5683, 0.1719], ["O", 0.4844, 0.7715, 0.5815], ["O", 0.7831, 0.3806, 0.4835], ["O", 0.4507, 0.0652, 0.4261], ["Mg", 0.0211, 0.7402, 0.8123], ["Dy", 0.0363, 0.7178, 0.3884], ["O", 0.7477, 0.653, 0.2767], ["O", 0.2384, 0.3682, 0.3893], ["Dy", 0.3005, 0.5631, 0.3755], ["O", 0.4511, 0.9242, 0.0148], ["O", 0.1344, 0.5848, 0.2678], ["O", 0.9605, 0.5594, 0.0393], ["Dy", 0.1234, 0.5391, 0.6662], ["Dy", 0.6315, 0.4283, 0.5903], ["Mg", 0.334, 0.0547, 0.1038], ["Dy", 0.2867, 0.8031, 0.8929], ["Dy", 0.8372, 0.1659, 0.7013], ["Dy", 0.6108, 0.0117, 0.2713], ["O", 0.6999, 0.6127, 0.5374], ["O", 0.3089, 0.2391, 0.6766], ["O", 0.3675, 0.1975, 0.9685], ["Mg", 0.8142, 0.9968, 0.4803], ["Dy", 0.6654, 0.3844, 0.8626], ["O", 0.9816, 0.8102, 0.2017], ["O", 0.2196, 0.1794, 0.1725], ["Mg", 0.8509, 0.6351, 0.651], ["O", 0.3007, 0.5417, 0.5676], ["O", 0.7249, 0.559, 0.7698], ["O", 0.6817, 0.407, 0.251], ["O", 0.2243, 0.7326, 0.4369], ["Dy", 0.8174, 0.248, 0.3334], ["Mg", 0.2908, 0.0532, 0.6767], ["O", 0.4971, 0.5755, 0.3432], ["O", 0.8673, 0.0337, 0.8514], ["O", 0.7272, 0.8814, 0.3799], ["Mg", 0.8508, 0.4535, 0.1403], ["O", 0.4226, 0.3548, 0.2219], ["O", 0.6693, 0.2681, 0.6875], ["Mg", 0.9164, 0.8826, 0.0393], ["Mg", 0.4225, 0.5916, 0.0092], ["Mg", 0.0664, 0.9248, 0.5901], ["O", 0.1701, 0.3914, 0.0612], ["O", 0.4714, 0.1233, 0.19], ["O", 0.0879, 0.0826, 0.6767], ["O", 0.4386, 0.6843, 0.8672]]}, "run_times": ["r²SCAN and HSE06 on the channel's crystal in our DFT code (4 atoms): 11 s on 16 vCPUs (Intel Xeon).", "melt, quench and vibrations of the glass with PET-MAD, 6 runs (108 atoms): 1,722 to 2,283 s each on 4 vCPUs (AMD EPYC).", "r²SCAN relaxation of the glass in our DFT code, 6 runs (108 atoms): 106 to 347 s each on 16 vCPUs (AMD EPYC, Intel Xeon).", "levels of the glass in our DFT code, once with HSE06 and twice with dielectric-dependent PBE0, 6 runs (108 atoms): 247 to 714 s each on 16 vCPUs (AMD EPYC, Intel Xeon).", "melt and quench of the insulator on the channel with PET-MAD, 10 runs (294 atoms): 1,310 to 3,561 s each on 16 vCPUs (AMD EPYC).", "r²SCAN relaxation of the stack in our DFT code, 10 runs (384 atoms): 302 to 1,383 s each on 16 vCPUs (AMD EPYC, Intel Xeon)."]}